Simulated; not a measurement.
{"formula": "K2Hg2SbAs", "space_group": "P3m1", "property": "relaxed structure and formation energy", "method": {"name": "r²SCAN+rVV10", "program": "our DFT code"}, "notes": ["The values with spin–orbit coupling rest on a further run, with no atom moved. All the others leave it out. In our tests on six compounds, our DFT code and VASP differed by 0.01 eV per atom on average in the coupling's effect on the formation energy.", "The hull is built from a list of measured and predicted phases of these elements, in the same method. Most of those were relaxed by a learned potential and then loosely by DFT, which in a few left the potential's cell as it was.", "A label such as K1 counts that element's sites, in the structure's order.", "Our list of phases has no other structure of this formula, so none was compared."], "caution": "Some of these results are doubtful; see the notes after them.", "values": {"formation_energy_eV_per_atom": -0.43, "energy_above_hull_meV_per_atom": 18, "cohesive_energy_eV_per_atom": 1.96, "band_gap_eV": 0.0, "states_at_fermi_level_per_eV_per_atom": 0.07, "unenhanced_sommerfeld_coefficient_mJ_per_K2_per_mol_of_atoms": 0.16, "density_g_per_cm3": 5.99, "volume_Å3_per_atom": 31.22, "magnetic_order": "none", "formation_energy_with_spin_orbit_eV_per_atom": -0.453, "band_gap_with_spin_orbit_eV": 0.0, "states_at_fermi_level_with_spin_orbit_per_eV_per_atom": 0.11, "dimensions_of_bonding": 3, "is_polar": true, "nearest_neighbours_Å": {"Hg–As": 2.71, "Hg–Sb": 2.72, "K–As": 3.56, "K–Hg": 3.57}, "neighbours": {"K1": "6 Hg (3 at 3.57 and 3 at 3.83 Å), 3 As at 3.59 Å and 3 Sb at 3.69 Å", "K2": "3 As at 3.56 Å, 6 Hg (3 at 3.58 and 3 at 3.65 Å) and 3 Sb at 3.79 Å", "Hg1": "3 As at 2.71 Å and 6 K (3 at 3.57 and 3 at 3.58 Å) [HgAs₃ trigonal plane]", "Hg2": "3 Sb at 2.72 Å and 6 K (3 at 3.65 and 3 at 3.83 Å)", "Sb": "3 Hg at 2.72 Å and 6 K (3 at 3.69 and 3 at 3.79 Å)", "As": "3 Hg at 2.71 Å and 6 K (3 at 3.56 and 3 at 3.59 Å)"}, "lowest_mixture_of_other_formulas": [{"formula": "KHgAs", "space_group": "P6_3/mmc", "share_of_atoms": 0.5, "formation_energy_eV_per_atom": -0.45, "structure_is_from": "the Materials Project"}, {"formula": "KHgSb", "space_group": "P6_3/mmc", "share_of_atoms": 0.5, "formation_energy_eV_per_atom": -0.447, "structure_is_from": "the Materials Project"}], "energy_above_that_mixture_meV_per_atom": 18}, "structure": {"cell": {"a": 4.694, "c": 9.816}, "sites": [["K", "1a", 0, 0, 0], ["K", "1a", 0, 0, 0.4756], ["Hg", "1b", "1/3", "2/3", 0.2371], ["Hg", "1c", "2/3", "1/3", 0.7241], ["Sb", "1b", "1/3", "2/3", 0.7451], ["As", "1c", "2/3", "1/3", 0.2404]], "relaxed_in": "r²SCAN+rVV10", "before_relaxation": {"source": "a calculated one from the Open Quantum Materials Database", "space_group": "P3m1", "cell": {"a": 4.767, "c": 10.418}, "sites": [["K", "1a", 0, 0, 0], ["K", "1a", 0, 0, 0.478], ["Hg", "1b", "1/3", "2/3", 0.2342], ["Hg", "1c", "2/3", "1/3", 0.7251], ["Sb", "1b", "1/3", "2/3", 0.7503], ["As", "1c", "2/3", "1/3", 0.2445]]}}, "notes_on_the_results": {"notes": ["DFT reaches this structure both by itself and after a learned potential has taken the relaxation's first steps. No distortion of lower symmetry was looked for, except any that an order of spins or orbitals brings, so the crystal may be unstable against one.", "The states at the Fermi level are averaged over about 0.1 eV. Its bands overlap so little that this average may be what gives it most of them, so they and the Sommerfeld coefficient are only rough.", "Through its 3 As, Hg1 shares corners with 6 Hg (Hg–As–Hg 120°). That count leaves out K and Sb.", "The formation energy is relative to bcc K, solid Hg, rhombohedral Sb and grey As.", "No moments survive from a start with parallel spins.", "Any gap is under 0.05 eV, as the valence and conduction bands touch or nearly do. They are at most 0.02 eV apart.", "With spin–orbit coupling it has no gap, as the valence and conduction bands overlap by at least 0.16 eV.", "Its bands, in r²SCAN+rVV10, touch or overlap only slightly, and that functional can close a real gap."], "on_the_method": {"known_error": "On compounds with a large volume per atom in our tests, it missed measured formation enthalpies by 0.06 eV per atom and volumes by 1.7% on average. Its competing phases and elements may have used any of our builds. Put on one zero, their energies agreed within 0.13 meV per atom in nine of ten, but about one magnetic run in fifty ended in another state."}}, "run_times": {"relaxation_and_ground_state": ["The learned potential PET-MAD, first guess at the structure, which DFT may not use (6 atoms): 12 s on 4 vCPUs (AMD EPYC).", "Our DFT code, r²SCAN+rVV10 single point, 7 runs (6 atoms): from 8 s (81 k-points, light settings) to 21 s (75 k-points, spin-polarised) on 4 vCPUs (Intel Xeon), summing to 98 s.", "Our DFT code, r²SCAN+rVV10 relaxation, 3 runs (6 atoms): from 16 s (75 k-points, 2 steps) to 29 s (108 k-points, 6 steps) on 4 vCPUs (Intel Xeon), summing to 67 s.", "Our DFT code, r²SCAN+rVV10 single point with band energies, 2 runs (6 atoms, 196 k-points): 19 s (bands at 453 k-points) and 20 s (bands at 114 k-points) on 16 vCPUs (Intel Xeon).", "Our DFT code, r²SCAN+rVV10 single point with band energies, 2 runs (6 atoms, 196 k-points): 14 s (bands at 14 k-points) and 18 s (bands at 23 k-points) on 4 vCPUs (Intel Xeon).", "Our DFT code, r²SCAN+rVV10 single point with density of states (6 atoms, 108 k-points, 864-point k-mesh for the density of states): 25 s on 4 vCPUs (Intel Xeon).", "Our DFT code, r²SCAN+rVV10+SOC single point with density of states (6 atoms, 108 k-points, 864-point k-mesh for the density of states): 93 s on 16 vCPUs (Intel Xeon).", "Our DFT code, r²SCAN+rVV10+SOC single point with band energies (6 atoms, 108 k-points, bands at 11 k-points): 13 s on 16 vCPUs (Intel Xeon).", "Together these used 54 vCPU-minutes."]}}